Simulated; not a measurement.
{"formula": "La3PtCu3", "space_group": "Imm2", "property": "relaxed structure and formation energy", "method": {"name": "r²SCAN", "program": "dft", "known_error": "On alloys and other crystals with few anions or none in our tests, it missed measured formation enthalpies by 0.05 eV per atom and volumes by 1.5% on average. Its competing phases and elements may have used any of our builds. Put on one zero, their energies agreed within 0.13 meV per atom in nine of ten, but about one magnetic run in fifty ended in another state."}, "notes": ["A learned potential took the relaxation's first steps, and DFT finished it. No distortion of lower symmetry was looked for, except any that an order of spins or orbitals brings, so the crystal may be unstable against one.", "The values with spin–orbit coupling rest on a further run, with no atom moved. All the others leave it out.", "The hull is built from a list of measured and predicted phases of these elements, in the same method. Most of those were relaxed by a learned potential and then loosely by DFT, which in a few left the potential's cell as it was.", "In our tests the cohesive energies of 22 transition metals missed by 0.4 eV per atom on average, and a compound carries its elements' errors in proportion.", "The states at the Fermi level are averaged over about 0.1 eV.", "A label such as La1 counts that element's sites, in the structure's order.", "The formation energy is relative to double hcp La, fcc Pt and fcc Cu.", "Our list of phases has no other structure of this formula, so none was compared."], "values": {"formation_energy_eV_per_atom": -0.447, "energy_above_hull_meV_per_atom": 58, "cohesive_energy_eV_per_atom": 4.61, "band_gap_eV": 0.0, "states_at_fermi_level_per_eV_per_atom": 0.83, "unenhanced_sommerfeld_coefficient_mJ_per_K2_per_mol_of_atoms": 1.97, "density_g_per_cm3": 7.97, "volume_Å3_per_atom": 23.88, "magnetic_order": "none", "formation_energy_with_spin_orbit_eV_per_atom": -0.44, "band_gap_with_spin_orbit_eV": 0.0, "states_at_fermi_level_with_spin_orbit_per_eV_per_atom": 0.84, "dimensions_of_bonding": 3, "is_polar": true, "nearest_neighbours_Å": {"Cu–Cu": 2.53, "Pt–Cu": 2.55, "La–Pt": 2.95, "La–Cu": 2.96}, "neighbours": {"La1": "2 Pt at 2.95 Å, 5 Cu (4 at 3.02 and 1 at 3.66 Å) and 8 La (2 at 3.95, 2 at 4.02 and 4 at 4.03 Å)", "La2": "7 Cu (2 at 2.96, 4 at 3.08 and 1 at 3.43 Å) and 6 La (2 at 3.95 and 4 at 4.03 Å)", "La3": "4 Pt at 3.17 Å, 8 Cu (4 at 3.25, 2 at 3.31 and 2 at 3.34 Å) and 4 La (2 at 3.95 and 2 at 4.02 Å)", "Pt": "3 Cu (1 at 2.55 and 2 at 2.65 Å) and 6 La (2 at 2.95 and 4 at 3.17 Å)", "Cu1": "2 Pt at 2.65 Å (111° apart) and 7 La (4 at 3.02, 2 at 3.34 and 1 at 3.43 Å)", "Cu2": "2 Cu at 2.53 Å (119° apart) and 7 La (4 at 3.08, 2 at 3.31 and 1 at 3.66 Å)", "Cu3": "2 Cu at 2.53 Å, 1 Pt at 2.55 Å and 6 La (2 at 2.96 and 4 at 3.25 Å)"}, "shortest_distances_of_other_pairs_Å": {"Pt–Pt": 3.95}, "lowest_mixture_of_other_formulas": [{"formula": "LaCu2", "space_group": "P6/mmm", "share_of_atoms": 0.643, "formation_energy_eV_per_atom": -0.195, "structure_is_from": "the Materials Project"}, {"formula": "La4Pt3", "space_group": "R-3c", "share_of_atoms": 0.278, "formation_energy_eV_per_atom": -1.126, "structure_is_from": "Alexandria"}, {"formula": "La7Pt3", "space_group": "P6_3mc", "share_of_atoms": 0.079, "formation_energy_eV_per_atom": -0.844, "structure_is_from": "the Materials Project"}], "energy_above_that_mixture_meV_per_atom": 58}, "structure": {"cell": {"a": 3.948, "b": 4.368, "c": 19.388}, "sites": [["La", "2a", 0, 0, 0], ["La", "2a", 0, 0, 0.3583], ["La", "2b", 0, 0.5, 0.1742], ["Pt", "2b", 0, 0.5, 0.6132], ["Cu", "2a", 0, 0, 0.5354], ["Cu", "2a", 0, 0, 0.8111], ["Cu", "2b", 0, 0.5, 0.7448]], "relaxed_in": "r²SCAN", "before_relaxation": {"source": "a calculated one from the Alexandria database", "space_group": "Imm2", "cell": {"a": 3.965, "b": 4.403, "c": 19.313}, "sites": [["La", "2a", 0, 0, 0], ["La", "2a", 0, 0, 0.3606], ["La", "2b", 0, 0.5, 0.1751], ["Pt", "2b", 0, 0.5, 0.6138], ["Cu", "2a", 0, 0, 0.5353], ["Cu", "2a", 0, 0, 0.8141], ["Cu", "2b", 0, 0.5, 0.7464]]}}, "notes_on_the_results": {"notes": ["No lower state came from starting with parallel or opposed spins. The first, coarse run had moments, which died in the relaxation."]}, "run_times": {"relaxation_and_ground_state": ["The learned potential PET-MAD, first guess at the structure, which DFT may not use (7 atoms): 12 s on 4 vCPUs (Intel Xeon).", "r²SCAN single point, 13 runs: from 14 s (7 atoms, 192 k-points, light settings) to 2.0 min (14 atoms, 96 k-points, spin-polarised, light settings) on 4 vCPUs (AMD EPYC), summing to 9.9 min.", "r²SCAN single point, 4 runs (14 atoms, 100 k-points, spin-polarised, light settings): 24 to 39 s each on 16 vCPUs (AMD EPYC), summing to 2.0 min.", "r²SCAN relaxation, 2 runs (7 atoms, 243 k-points, spin-polarised, 10 steps): 57 to 70 s each on 16 vCPUs (AMD EPYC).", "r²SCAN single point with band energies (7 atoms, 240 k-points, bands at 229 k-points): 17 s on 16 vCPUs (AMD EPYC).", "r²SCAN single point with density of states (7 atoms, 144 k-points, 1,152-point k-mesh for the density of states): 38 s on 4 vCPUs (AMD EPYC).", "r²SCAN+SOC single point with density of states (7 atoms, 144 k-points, 1,152-point k-mesh for the density of states): 51 s on 16 vCPUs (AMD EPYC).", "Together these used 2.1 vCPU-hours."]}}